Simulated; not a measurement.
{"formula": "Pt4SeS3", "space_group": "P-4m2", "property": "Pockels effect", "method": {"name": "r²SCAN perturbation theory for χ⁽²⁾, the Raman tensors, the Born charges and the vibrations at Γ, in a clamped cell at 0 K and at low optical frequency", "program": "The DFT code, with our own scripts for combining those by Veithen, Gonze and Ghosez's formula", "known_error": "The error of these figures isn't known, since our tests against measurement counted no such run."}, "notes": ["The values leave out spin–orbit coupling."], "caution": "Some of these results are doubtful; see the notes after them.", "values": {"largest_r_pm_per_V": null, "largest_n3r_pm_per_V": null, "largest_n3r_over_the_permittivity_along_the_field_pm_per_V": null}, "structure": {"cell": {"a": 3.536, "c": 12.395}, "sites": [["Pt", "2g", 0, 0.5, 0.1331], ["Pt", "2g", 0, 0.5, 0.6221], ["Se", "1a", 0, 0, 0], ["S", "1d", 0, 0, 0.5], ["S", "2e", 0, 0, 0.2556]], "relaxed_in": "r²SCAN", "starting_structure": "a calculated one from the Materials Project"}, "ground_state": {"method": "r²SCAN", "program": "dft", "energy_above_hull_meV_per_atom": 14, "magnetic_order": "none"}, "notes_on_the_results": {"notes": ["This run failed a check, so its figures are only in these notes, as calculated, and aren't given as values. In r²SCAN the least direct gap is only 0.62 eV, under our limit of 0.7 eV, below which a response of third order depends strongly on the gap, and may not be converged.", "The electrons' response keeps r²SCAN's own gap, which is about 0.9 eV on its k-mesh, though a mesh can miss the band edges. The cell is clamped, as above its acoustic resonances, so the part that a piezoelectric strain adds is left out.", "r in pm/V, with its electrons' and its ions' parts in brackets, and x, y and z along a, b and c: r₁₃ = +0.31 (+0.32, −0.01), r₅₁ = +0.26 (+0.21, +0.05), and symmetry gives the rest.", "The largest coefficient for any polarisation of the light and direction of the field is 0.32 pm/V, for light polarised at θ = 63° from z and φ = 0° from x, and a field at θ = 40° from z and φ = 0° from x. The clamped permittivity along that field is 15.4.", "Of that coefficient, taken as positive, the electrons give +0.30 pm/V and the ions +0.02. The ions' largest parts come from the vibrations at 104 cm⁻¹ (+0.02 pm/V, with its kinetic energy 97% on Pt), 237 cm⁻¹ (−0.01 pm/V, with 73% on Se, 16% on Pt and 11% on S) and 31 cm⁻¹ (+0.01 pm/V, with 73% on Pt, 15% on S and 12% on Se).", "The electrons' refractive index n at low frequency is 3.353 for light polarised across c and 4.133 along it. A field E changes the refractive index n by −n³rE/2.", "The product n³r reaches 15.0 pm/V, for light polarised at θ = 43° from z and φ = 0° from x, and a field at θ = 60° from z and φ = 0° from x. There n is 3.707 and r is 0.29 pm/V, of which the electrons give +0.25 pm/V and the ions +0.04. The ions' largest parts come from the vibrations at 104 cm⁻¹ (+0.03 pm/V, with its kinetic energy 97% on Pt) and 237 cm⁻¹ (−0.03 pm/V, with 73% on Se, 16% on Pt and 11% on S).", "The ratio of n³r to the clamped permittivity along the field reaches 1.11 pm/V, for light polarised at θ = 40° from z and φ = 0° from x, and a field at θ = 73° from z and φ = 0° from x. There n is 3.748, the clamped permittivity is 13.2, and r is 0.28 pm/V, of which the electrons give +0.24 pm/V and the ions +0.04. The ions' largest parts come from the vibrations at 104 cm⁻¹ (+0.03 pm/V, with its kinetic energy 97% on Pt) and 237 cm⁻¹ (−0.03 pm/V, with 73% on Se, 16% on Pt and 11% on S).", "The remaining notes are on the crystal's structure and ground state.", "At its size, the gap in r²SCAN is typically 20 to 40% too narrow, by our tests, and can be under half the real one."]}, "run_times": {"this_property": ["r²SCAN DFPT Raman tensors and χ⁽²⁾ with their ground state (8 atoms, 98 k-points, 576-point k-mesh for the density and further k-points of its own for the field's response): 18 min on 16 vCPUs (Intel Xeon).", "r²SCAN DFPT Γ-point phonons, permittivity and Born charges with their ground state (8 atoms, 256 k-points, 1,280-point k-mesh for the density and further k-points of its own for the field's response): 2.9 min on 4 vCPUs (AMD EPYC 9R45).", "Together these used 5.0 vCPU-hours."]}}